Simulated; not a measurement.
{"formula": "Sr6ZrO8", "space_group": "Fm-3m", "property": "shifts of the vibrations at Γ with pressure", "method": {"name": "harmonic modes at Γ, from force constants by perturbation theory in r²SCAN, in cells with 2% less and more volume, with the shape and atoms relaxed", "program": "The DFT code, with our own scripts for the modes and their slopes", "known_error": "In our tests on 14 insulators without moments, half of 62 measured slopes, all under 10 cm⁻¹ per GPa, were met within 0.4, and nine in ten within 1.1."}, "notes": ["A Grüneisen parameter is −d ln ν/d ln V, and a slope is that times the frequency over the bulk modulus, both at zero pressure and 0 K.", "In our tests, two codes' Grüneisen parameters differed by up to 0.15 for lines above 170 cm⁻¹, and mostly by up to 0.4 for those from 90 to 150, and none under 90 was compared. For a line near 90 cm⁻¹ that pressure softens fast, they were −5.9 and −4.4.", "Polar modes are taken at their transverse frequencies.", "The remaining notes are on the crystal's structure and ground state.", "The gap in r²SCAN is typically 20 to 30% too narrow, by our tests."], "values": {"highest_mode_slope_cm-1_per_GPa": 3.4, "highest_mode_gruneisen_parameter": 0.55, "least_gruneisen_parameter_of_modes_from_50_cm-1": 0.55, "modes": [{"frequency_cm-1": 70, "symmetry": "T2u", "allowed_in": "neither Raman nor infrared", "gruneisen_parameter": 1.4, "slope_cm-1_per_GPa": 1.0, "kinetic_energy_and_motion": "Sr 99%"}, {"frequency_cm-1": 126, "symmetry": "Eu", "allowed_in": "neither Raman nor infrared", "gruneisen_parameter": 1.9, "slope_cm-1_per_GPa": 2.6, "kinetic_energy_and_motion": "Sr 100%"}, {"frequency_cm-1": 129, "symmetry": "T2u", "allowed_in": "neither Raman nor infrared", "gruneisen_parameter": 1.9, "slope_cm-1_per_GPa": 2.6, "kinetic_energy_and_motion": "Sr 98%"}, {"frequency_cm-1": 132, "symmetry": "T1u", "allowed_in": "infrared", "gruneisen_parameter": 0.9, "slope_cm-1_per_GPa": 1.2, "kinetic_energy_and_motion": "Sr 60%, Zr 36%"}, {"frequency_cm-1": 174, "symmetry": "T1u", "allowed_in": "infrared", "gruneisen_parameter": 0.73, "slope_cm-1_per_GPa": 1.4, "kinetic_energy_and_motion": "Sr 92%"}, {"frequency_cm-1": 210, "symmetry": "T1u", "allowed_in": "infrared", "gruneisen_parameter": 2.84, "slope_cm-1_per_GPa": 6.4, "kinetic_energy_and_motion": "Sr 56%, O 35%"}, {"frequency_cm-1": 246, "symmetry": "A2u", "allowed_in": "neither Raman nor infrared", "gruneisen_parameter": 0.95, "slope_cm-1_per_GPa": 2.5, "kinetic_energy_and_motion": "Sr 100%"}, {"frequency_cm-1": 269, "symmetry": "T2u", "allowed_in": "neither Raman nor infrared", "gruneisen_parameter": 2.12, "slope_cm-1_per_GPa": 6.1, "kinetic_energy_and_motion": "O 97%; bends ZrO₆ groups"}, {"frequency_cm-1": 277, "symmetry": "T1u", "allowed_in": "infrared", "gruneisen_parameter": 1.86, "slope_cm-1_per_GPa": 5.6, "kinetic_energy_and_motion": "O 88%"}, {"frequency_cm-1": 278, "symmetry": "T1g", "allowed_in": "neither Raman nor infrared", "gruneisen_parameter": 2.35, "slope_cm-1_per_GPa": 7.0, "kinetic_energy_and_motion": "O 100%; turns ZrO₆ groups"}, {"frequency_cm-1": 324, "symmetry": "T2g", "allowed_in": "Raman", "gruneisen_parameter": 1.68, "slope_cm-1_per_GPa": 5.9, "kinetic_energy_and_motion": "O 100%"}, {"frequency_cm-1": 339, "symmetry": "T1u", "allowed_in": "infrared", "gruneisen_parameter": 0.89, "slope_cm-1_per_GPa": 3.3, "kinetic_energy_and_motion": "O 49%, Zr 38%"}, {"frequency_cm-1": 385, "symmetry": "T1u", "allowed_in": "infrared", "gruneisen_parameter": 0.77, "slope_cm-1_per_GPa": 3.2, "kinetic_energy_and_motion": "O 99%"}, {"frequency_cm-1": 396, "symmetry": "Eg", "allowed_in": "Raman", "gruneisen_parameter": 0.86, "slope_cm-1_per_GPa": 3.7, "kinetic_energy_and_motion": "O 100%; stretches Zr–O antisymmetrically"}, {"frequency_cm-1": 457, "symmetry": "T2g", "allowed_in": "Raman", "gruneisen_parameter": 1.08, "slope_cm-1_per_GPa": 5.3, "kinetic_energy_and_motion": "O 100%; bends ZrO₆ groups"}, {"frequency_cm-1": 571, "symmetry": "A1g", "allowed_in": "Raman", "gruneisen_parameter": 0.55, "slope_cm-1_per_GPa": 3.4, "kinetic_energy_and_motion": "O 100%; stretches Zr–O symmetrically"}], "bulk_modulus_GPa": 93}, "structure": {"cell": {"a": 10.145}, "sites": [["Sr", "24d", 0, 0.25, 0.25], ["Zr", "4a", 0, 0, 0], ["O", "8c", 0.25, 0.25, 0.25], ["O", "24e", 0.211, 0, 0]], "relaxed_in": "r²SCAN", "starting_structure": "a calculated one from the Alexandria database"}, "ground_state": {"method": "r²SCAN", "program": "dft", "energy_above_hull_meV_per_atom": 19, "magnetic_order": "none"}, "notes_on_the_results": {"notes": ["A separate calculation of its harmonic spectrum, by frozen waves, found no imaginary mode at its own wavevectors."]}, "run_times": {"this_property": ["r²SCAN relaxation in a fixed cell, 3 runs (15 atoms, 6×6×6 k-mesh): from 6 s (1 step) to 8 s (3 steps) on 16 vCPUs (AMD EPYC), summing to 21 s.", "r²SCAN DFPT Γ-point phonons with their ground state, 3 runs (15 atoms, 4×4×4 k-mesh): 25 to 31 s each on 16 vCPUs (AMD EPYC), summing to 86 s.", "Together these used 29 vCPU-minutes."]}}